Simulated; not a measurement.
{"formula": "CoFe3(PO4)4", "space_group": "Pm", "property": "band gap and magnetic moments under pressure", "method": {"name": "r²SCAN+U (U = 2.3 eV on Co and 2.5 eV on Fe), from cells of slightly less and more volume with the shape and atoms relaxed, at 0 K", "program": "dft", "known_error": "In our tests of r²SCAN on nine mostly stiff crystals without moments, the gap's dE/d ln V was on average 1.0 eV from the measured one and its dE/dP 7 meV per GPa, though a soft crystal's error per GPa can be many times that, and those tests say nothing of a magnet's slopes."}, "notes": ["The remaining notes are on the crystal's structure and ground state.", "In our tests on oxides, the gap in r²SCAN with a U missed measured ones by 0.5 eV on average, and was about as often too wide as too narrow.", "r²SCAN+U can choose the wrong magnetic order, or give one to a crystal that really has none."], "caution": "Some of these results are doubtful; see the notes after them.", "values": {"gap_slope_with_pressure_meV_per_GPa": -19.4, "gap_slope_with_log_volume_eV": 1.17, "least_direct_gap_slope_with_log_volume_eV": 0.5, "log_moment_slope_with_log_volume": 0.05, "hydrostatic_bulk_modulus_GPa": 60.2}, "structure": {"cell": {"a": 4.805, "b": 5.815, "c": 9.789, "beta": 90.51}, "sites": [["Co", "1a", -0.0262, 0, 0.0121], ["Fe", "1a", 0.3828, 0, 0.5113], ["Fe", "1b", 0.4803, 0.5, 0.0563], ["Fe", "1b", 0.8857, 0.5, 0.5593], ["P", "1a", 0.53, 0, 0.1884], ["P", "1a", 0.8349, 0, 0.6925], ["P", "1b", 0.0385, 0.5, 0.8785], ["P", "1b", 0.3293, 0.5, 0.3778], ["O", "1a", 0.1445, 0, 0.6678], ["O", "1a", 0.2159, 0, 0.1616], ["O", "1a", 0.5839, 0, 0.341], ["O", "1a", 0.7779, 0, 0.8458], ["O", "1b", 0.0958, 0.5, 0.7261], ["O", "1b", 0.268, 0.5, 0.2261], ["O", "1b", 0.64, 0.5, 0.4043], ["O", "1b", 0.7282, 0.5, 0.903], ["O", "2c", 0.1888, 0.2945, 0.9508], ["O", "2c", 0.1829, 0.2948, 0.4528], ["O", "2c", 0.6767, 0.2059, 0.1165], ["O", "2c", 0.6849, 0.2047, 0.6188]], "relaxed_in": "r²SCAN+U (U = 2.3 eV on Co and 2.5 eV on Fe)", "starting_structure": "a calculated one from the Materials Project"}, "ground_state": {"method": "r²SCAN+U", "program": "dft", "energy_above_hull_meV_per_atom": 20, "band_gap_eV": 1.49, "magnetic_order": "ferrimagnetic", "kind_of_order_is_decided_in_this_method": false}, "notes_on_the_results": {"notes": ["With 2% less and more volume (steps of 0.02 in ln V), and the shape and atoms relaxed, in the same magnetic order, the pressure changes by +1.23 and −1.18 GPa, which is a bulk modulus of 60.2 GPa. Each 1% of volume changes a by 0.33%, b by 0.42% and c by 0.25%, and the angles too.", "The r²SCAN+U gap changes by −27 meV when squeezed and by +20 meV when stretched, so dE/d ln V is 1.17 eV and dE/dP is −19.4 meV per GPa.", "The least direct gap changes by −12 meV when squeezed and by +8 meV when stretched, so its dE/d ln V is 0.50 eV and its dE/dP is −8.2 meV per GPa.", "The integral of the spin density's size, which is 0.75 μB per atom, changes by −0.10% when squeezed and by +0.10% when stretched, so d ln m/d ln V is 0.05. The net moment doesn't change.", "A slope of under 1 eV in the volume is within the method's error, so even its sign is unsure."]}, "run_times": {"this_property": ["r²SCAN+U relaxation in a fixed cell, 7 runs (24 atoms, 144 k-points, spin-polarised): from 43 s (1 step) to 2.7 min (6 steps) on 16 vCPUs (AMD EPYC), summing to 12 min.", "r²SCAN+U single point with band energies, 3 runs (24 atoms, 144 k-points, spin-polarised): from 38 s (bands at 44 k-points) to 61 s (bands at 63 k-points) on 16 vCPUs (AMD EPYC), summing to 2.5 min.", "Together these used 3.9 vCPU-hours."]}}